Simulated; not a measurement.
{"formula": "Pr2O2Te", "space_group": "I4/mmm", "property": "point defect", "of": {"defect": "Cl on O's site"}, "method": {"name": "HSE06 supercell at one k-point, with the atoms held where r²SCAN left them after a search in PBEsol, and corrected for its size", "program": "VASP 6.6.1, with our DFT code for the band gap and the permittivities, and pydefect 0.10.1 for the correction"}, "notes": ["Charges from +1 to −1 were calculated, in a supercell of 60 atoms whose images lie 11.6 Å apart. There, at one mean-value k-point, away from Γ, VASP relaxed nine defect structures with PBEsol, and then, with r²SCAN, the best at each charge that the defect held. A relaxation stops, often at its first step in the second functional, once it is predicted to gain under 4 meV more in the first or 8 meV in the second, and that gain is counted. One that runs out of steps may have up to 50 meV left. The size correction (after Kumagai and Oba) uses a static permittivity of 14 to 23 by axis.", "Only the nearest neighbours are listed, so longer bonds may be left out.", "A shallow level's depth isn't the hybrid's own, since the model takes its mass and permittivity from the study in r²SCAN.", "The remaining notes are on the crystal's structure and ground state.", "Pr is calculated as trivalent, with its 4f electrons held in the core, so their moment and levels are left out. Its PAW file is pslibrary's, regenerated with an added f projector that was set by agreement with VASP.", "Pr's filled 4f level can really lie above the anions' bands, and narrow the gap greatly.", "The gap in r²SCAN is usually too narrow, unless a real 4f level lies inside it.", "With spin–orbit coupling a gap in r²SCAN is usually too narrow, so it needn't be nearer the real one than the gap without.", "The ground state's values with spin–orbit coupling are our DFT code's without it, plus the changes that VASP finds in r²SCAN, since our DFT code can't add it with our PAW files that hold 4f electrons in the core."], "caution": "Some of these results are doubtful; see the notes after them.", "values": {"host_band_gap_eV": 2.36, "stable_charges": [1, 0], "transition_levels": [{"charges": "+1/0", "above_valence_band_eV": 2.29, "below_conduction_band_eV": 0.07, "kind": "shallow donor"}]}, "structure": {"cell": {"a": 4.097, "c": 13.063}, "sites": [["Pr", "4e", 0, 0, 0.3406], ["O", "4d", 0, 0.5, 0.25], ["Te", "2a", 0, 0, 0]], "relaxed_in": "r²SCAN", "starting_structure": "a measured one from the Crystallography Open Database"}, "ground_state": {"method": "r²SCAN", "program": "our DFT code", "energy_above_hull_meV_per_atom": 0, "magnetic_order_without_4f_moments": "none"}, "notes_on_the_results": {"notes": ["VASP then ran HSE06 on two of the defect's structures and on the perfect cell, with the atoms held. Those are the states that were stable in r²SCAN or might become so, and the hybrid hasn't tested any other charge. The valence-band top is the perfect cell's highest level, moved by r²SCAN's step from its k-point to the true top, and the gap of 2.4 eV is HSE06's by our DFT code. These values leave out spin–orbit coupling, which narrows the ground state's gap by 0.12 eV. The 4f electrons of Pr are held in the core, so any band edge, level or trapping that they would bring is left out.", "As the Fermi level rises through the gap, the defect's charge goes from +1 to 0. (+1/0) is shallow: no deeper state of its electron was found, and a hydrogen-like model with a calculated band mass of 2 free-electron masses binds it by roughly 0.074 eV. No negative state was found to be stable in the gap.", "Counting from the valence-band top, the study from r²SCAN's energies, in the same gap, has (+1/0) shallow, about 0.074 eV from the conduction-band bottom by a hydrogen-like model.", "At a charge of +1, it has 4 Pr at 2.68 Å and 4 O at 2.90 Å, where O had 4 Pr at 2.37 Å and 4 O at 2.90 Å.", "In HSE06 some of the charge is in a band at a charge of 0, so that state is left out.", "At a charge of −1 the extra electrons spread widely from each of the search's usual starting structures that settled in PBEsol, whose conduction band lies too low. So three distorted starting structures were relaxed again at a k-point where that band lies 0.09 eV higher. None gave a settled structure with those electrons localised in the gap. A DX centre isn't ruled out.", "These further numbers aren't settled. A state at a charge of 0 isn't counted, since some of the charge is in a band. If it is counted, then by HSE06's own states, at +1 and 0, (+1/0) lies 0.20 eV below the conduction-band bottom. The energy of so spread an electron depends on the cell. At its one k-point, the perfect crystal's lowest empty level lies 0.03 eV above the conduction-band bottom, and the electron gains up to 0.10 eV by exchange with itself.", "The remaining notes are on the crystal's structure and ground state.", "The ground state's band edges weren't searched for again with spin–orbit coupling, so its gap with that may be too wide."], "on_the_method": {"known_error": "Twenty donors' levels were 0.13 eV from measured ones on average, but the eight deeper than 0.1 eV were 0.3 off and the worst 1.2."}}, "run_times": {"this_property": ["Our DFT code, r²SCAN single point (5 atoms, 100 k-points): 9 s on 4 vCPUs (Intel Xeon).", "Our DFT code, HSE06 single point with band energies (5 atoms, 147 k-points, bands at 4 k-points): 44 s on 16 vCPUs (AMD EPYC).", "Our DFT code, r²SCAN single point with band energies (5 atoms, 147 k-points, bands at 4 k-points): 11 s on 4 vCPUs (Intel Xeon).", "Our DFT code, r²SCAN DFPT Γ-point phonons, permittivity and Born charges with their ground state (5 atoms, 147 k-points, 256-point k-mesh for the field's response in a reduced basis, 1,872-point k-mesh for the sum of the electric susceptibility): 3.2 min on 4 vCPUs (Intel Xeon).", "pydefect, finite-size charge corrections, 10 runs: 2 to 4 s each on 4 vCPUs (Intel Xeon), summing to 27 s.", "Its runs, timed or not, include those on the perfect crystal, and the semilocal search for the defect's structures."]}}